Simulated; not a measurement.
{"formula": "BaNi3FeO8", "space_group": "C2/m", "property": "phonon spectrum", "method": {"name": "harmonic phonons by finite displacements in r²SCAN+U", "program": "The DFT code for the forces and phonopy 4.13 for the interpolation, with our own scripts for the force constants and sums", "known_error": "In our tests of r²SCAN on magnetic insulators, mostly with a U, the highest optical frequency at Γ, without any longitudinal shift, was typically 1% from the measured one and at worst 35% (17 crystals), and the entropy, which lacks the spins' part, up to 22% too low (4)."}, "notes": ["The force constants are from frozen waves at 6 distinct wavevectors, on a superlattice that is at least 11 Å across.", "The LO–TO splitting is from Born charges and ε∞ found by perturbation theory with PBEsol+U, on the crystal as relaxed in PBEsol+U, with a U of 3.5 eV on Fe and 6.2 eV on Ni, so the longitudinal modes and the highest frequency are less sure than the rest.", "The optical frequencies at Γ are without the shift of the longitudinal modes.", "The sums over the modes are given whether or not the crystal survives to each temperature, and leave out anharmonicity, thermal expansion and the spins' part.", "An instability between the calculated wavevectors could be missed, as could a weak one to a uniform strain.", "The Debye temperature is that of a Debye spectrum with the same mean frequency, and can lie far from the usual one, which rests on the sound waves.", "Wavevectors q are in the reciprocal axes of the conventional cell.", "The remaining notes are on the crystal's structure and ground state.", "In our tests on oxides, the gap in r²SCAN with a U missed measured ones by 0.5 eV on average, and was about as often too wide as too narrow.", "r²SCAN+U can choose the wrong magnetic order, or give one to a crystal that really has none.", "With a U, an order of the d orbitals can distort a crystal far more than it really does."], "caution": "Some of these results are doubtful; see the notes after them.", "structure": {"cell": {"a": 10.076, "b": 5.657, "c": 7.162, "beta": 118.02}, "sites": [["Ba", "2a", 0, 0, 0], ["Ni", "2c", 0, 0, 0.5], ["Ni", "4f", 0.25, 0.25, 0.5], ["Fe", "2d", 0, 0.5, 0.5], ["O", "4i", 0.2361, 0, 0.6626], ["O", "4i", 0.272, 0, 0.3433], ["O", "8j", 0.0395, 0.2377, 0.3478]], "relaxed_in": "r²SCAN+U (U = 2.4 eV on Ni and 2.5 eV on Fe)", "starting_structure": "a calculated one, made by putting other elements into a structure from the Materials Project or the Crystallography Open Database and relaxing it with the learned potential PET-OMat"}, "values": {"has_imaginary_modes": false, "highest_frequency_cm-1": 655, "optical_frequencies_at_gamma_cm-1": [57, 68, 147, 168, 222, 224, 242, 259, 259, 329, 332, 371, 389, 402, 436, 436, 445, 448, 475, 486, 488, 511, 520, 529, 543, 543, 545, 551, 563, 564, 568, 568, 578, 580, 632, 636], "highest_longitudinal_frequency_at_gamma_cm-1": 650, "frequencies_at_zone_boundary_cm-1": {"q = (0, 0, 1/2)": [34, 40, 54, 63, 108, 170, 170, 223, 225, 244, 259, 262, 330, 332, 371, 388, 405, 426, 435, 437, 448, 475, 485, 488, 511, 520, 533, 542, 544, 546, 556, 562, 568, 572, 576, 578, 588, 626, 655], "q = (1, 0, 0)": [40, 53, 109, 136, 144, 149, 161, 179, 232, 245, 265, 271, 311, 313, 370, 397, 417, 432, 440, 458, 474, 482, 491, 508, 515, 523, 532, 533, 536, 536, 543, 557, 560, 568, 568, 590, 600, 613, 647], "q = (1/2, 1/2, 1/2)": [42, 59, 105, 134, 142, 164, 166, 187, 227, 256, 256, 274, 290, 300, 343, 371, 405, 438, 451, 467, 491, 505, 506, 511, 516, 521, 530, 541, 542, 547, 549, 561, 563, 564, 571, 588, 601, 607, 636], "q = (1, 0, 1/2)": [51, 73, 94, 130, 143, 152, 161, 176, 232, 243, 265, 267, 311, 313, 370, 396, 417, 440, 441, 460, 468, 483, 492, 506, 514, 523, 523, 532, 534, 535, 547, 554, 562, 570, 573, 580, 611, 621, 649], "q = (1/2, 1/2, 0)": [58, 69, 94, 124, 153, 163, 165, 183, 225, 254, 256, 275, 291, 300, 343, 372, 404, 443, 454, 461, 494, 504, 508, 512, 514, 519, 534, 537, 546, 547, 548, 553, 561, 565, 576, 580, 597, 630, 639]}, "dispersion_cm-1": {"(ζ, 0, 0)": {"ζ = 0": [0, 0, 0, 57, 72, 152, 168, 224, 226, 248, 259, 259, 332, 351, 371, 389, 402, 436, 436, 445, 448, 475, 486, 488, 511, 520, 529, 543, 545, 551, 563, 563, 566, 568, 578, 579, 606, 632, 636], "ζ = 1/2*": [42, 47, 73, 85, 135, 145, 166, 201, 207, 252, 253, 275, 324, 343, 354, 400, 410, 433, 442, 452, 460, 477, 486, 500, 517, 520, 529, 537, 538, 545, 551, 561, 564, 568, 571, 591, 601, 621, 643], "ζ = 1": [40, 53, 109, 136, 144, 149, 161, 179, 232, 245, 265, 271, 311, 313, 370, 397, 417, 432, 440, 458, 474, 482, 491, 508, 515, 523, 532, 533, 536, 536, 543, 557, 560, 568, 568, 590, 600, 613, 647]}, "(0, ζ, 0)": {"ζ = 0": [0, 0, 0, 66, 68, 147, 168, 222, 239, 242, 259, 260, 329, 332, 373, 389, 402, 436, 436, 445, 448, 475, 486, 488, 512, 529, 535, 543, 543, 547, 563, 564, 567, 568, 578, 580, 625, 632, 636], "ζ = 1/2*": [53, 66, 78, 139, 152, 161, 172, 210, 222, 228, 232, 291, 296, 320, 325, 386, 393, 439, 458, 465, 488, 505, 506, 509, 517, 517, 535, 536, 539, 549, 554, 554, 564, 569, 574, 582, 602, 624, 636], "ζ = 1": [40, 53, 109, 136, 144, 149, 161, 179, 232, 245, 265, 271, 311, 313, 370, 397, 417, 432, 440, 458, 474, 482, 491, 508, 515, 523, 532, 533, 536, 536, 543, 557, 560, 568, 568, 590, 600, 613, 647]}, "(0, 0, ζ)": {"ζ = 0": [0, 0, 0, 57, 68, 167, 198, 223, 224, 243, 259, 259, 331, 332, 371, 389, 405, 436, 437, 445, 448, 475, 486, 488, 511, 520, 530, 543, 543, 545, 551, 563, 564, 568, 573, 578, 584, 632, 650], "ζ = 1/4*": [23, 26, 56, 66, 70, 168, 188, 223, 224, 243, 259, 260, 330, 332, 371, 388, 405, 431, 437, 440, 448, 475, 485, 488, 511, 520, 532, 543, 544, 546, 554, 562, 566, 570, 575, 578, 586, 629, 653], "ζ = 1/2": [34, 40, 54, 63, 108, 170, 170, 223, 225, 244, 259, 262, 330, 332, 371, 388, 405, 426, 435, 437, 448, 475, 485, 488, 511, 520, 533, 542, 544, 546, 556, 562, 568, 572, 576, 578, 588, 626, 655]}}, "density_of_states": {"bin_width_cm-1": 40, "percent_of_modes": [0, 6, 3, 6, 4, 5, 5, 4, 4, 4, 5, 6, 12, 17, 12, 6, 1]}, "mean_frequency_cm-1": 397, "mean_frequency_by_element_cm-1": {"Ba": 85, "Ni": 345, "Fe": 248, "O": 474}, "debye_temperature_of_the_mean_frequency_K": 762, "widest_gap_cm-1": 0, "zero_point_energy_meV_per_atom": 73.9, "vibrational_free_energy_meV_per_atom": {"50 K": 74, "100 K": 72, "200 K": 65, "298 K": 51, "600 K": -27, "1000 K": -184}, "vibrational_entropy_J_per_K_mol_atoms": {"50 K": 1.4, "100 K": 4.1, "200 K": 10.6, "298 K": 16.9, "600 K": 31.5, "1000 K": 43.5}, "isochoric_heat_capacity_J_per_K_mol_atoms": {"50 K": 2.4, "100 K": 5.9, "200 K": 13.4, "298 K": 18.1, "600 K": 22.8, "1000 K": 24.2}, "isochoric_specific_heat_at_298_K_J_per_g_K": 0.472, "mean_on_site_force_constant_N_per_m": {"Ba": 79, "Ni": 510, "Fe": 254, "O": 227}, "rms_displacement_along_one_axis_at_298_K_Å": null, "rms_displacement_along_one_axis_at_0_K_Å": null, "rms_displacement_by_axis_at_298_K_Å": null}, "ground_state": {"method": "r²SCAN+U", "program": "dft", "energy_above_hull_meV_per_atom": 59, "magnetic_order": "antiferromagnetic"}, "notes_on_the_results": {"notes": ["No mode is imaginary at the wavevectors that were calculated. Between them the interpolation dips to 21i cm⁻¹ in a few modes, which is probably its own error.", "The zone's boundary is listed only where a wave doubles the cell. The softest mode there has 51% of its kinetic energy on Ni, 36% on O and 13% on Fe, and moves the atoms mostly along b.", "The spectrum has no gap wider than 6 cm⁻¹.", "The displacements are unsettled and may be far off, and the sums at 50 to 200 K are less sure than the rest, since they rest on the longest waves, which the interpolation makes too soft.", "The forces are those of its calculated antiferromagnetic order at 0 K.", "Its d or f orbitals are ordered, and how its modes split depends on which of their states the search found.", "The dispersion's lines are in the reciprocal axes of the conventional cell, and run from Γ up to the wave that doubles the primitive cell. A point with * is interpolated, which is least sure for the lowest branches, and can make a real mode imaginary. At ζ = 0 the longitudinal modes have their shift for that direction. Here the interpolation may well make the lowest modes too soft.", "The remaining notes are on the crystal's structure and ground state.", "The crystal's relaxation began in space group R-3m with 13 atoms in the primitive cell, and didn't keep that symmetry."]}, "run_times": {"this_property": ["r²SCAN+U single point, 115 runs (spin-polarised): from 46 s (26 atoms, 180 k-points) to 5.5 min (52 atoms, 90 k-points) on 16 vCPUs (AMD EPYC), summing to 6.1 h.", "PBEsol+U single point, 2 runs (26 atoms, 30 k-points, spin-polarised): 21 to 27 s each on 4 vCPUs (AMD EPYC).", "PBEsol+U single point (26 atoms, 120 k-points, spin-polarised): 23 s on 16 vCPUs (AMD EPYC).", "PBEsol+U search for the lowest filling of the orbitals (26 atoms, 9 k-points, spin-polarised, light settings): 3.1 min on 4 vCPUs (AMD EPYC).", "PBEsol+U relaxation (26 atoms, 50 k-points, spin-polarised, 8 steps): 27 s on 16 vCPUs (AMD EPYC).", "PBEsol+U single point with band energies, 2 runs (26 atoms, 120 k-points, spin-polarised): 28 s (bands at 45 k-points) and 53 s (bands at 147 k-points) on 16 vCPUs (AMD EPYC).", "PBEsol+U DFPT permittivity and Born charges with their ground state (26 atoms, 120 k-points, further k-points of its own for the field's response, spin-polarised): 3.1 min on 16 vCPUs (AMD EPYC).", "phonopy, phonon spectrum and thermal properties from given force constants (13 atoms): 7 s on 4 vCPUs (AMD EPYC).", "phonopy, phonon density of states from given force constants (13 atoms): 4 s on 4 vCPUs (AMD EPYC).", "phonopy, phonon dispersion from given force constants (13 atoms): 2 s on 4 vCPUs (AMD EPYC).", "Together these used 99 vCPU-hours."]}}